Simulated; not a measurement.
{"kind": "a ferroelectric domain wall's energy and its barrier to moving", "material": "CdSe", "phase": "wurtzite (P6₃mc), whose non-polar parent has flat hexagonal layers. That phase is assumed, and needn't be the stable one, nor switch in practice", "condition": "a bulk crystal strained across its polar axis, by +3% in both directions, with c relaxed, as in a film", "wall": "180° wall on (31-40), an IDB* with a kink every 3½ cells, whose step moves those kinks", "method": "Plane-wave PAW DFT at 0 K, with no applied field and no zero-point energy, in our DFT code, whose builds are named with the runs below. The main method is r²SCAN+rVV10, on whose forces the structures were relaxed. The periodic cell has 140 sites and two walls, and is 37 Å long. Its first two vectors are the single domain's, and its third was free, under that domain's own stress, so that the energies are enthalpies. The two domains were joined at a plane and relaxed, from 3 starts. The learned potential PET-MAD then relaxed 15 shaken or shifted copies of one wall, and DFT tried 2 of the other forms that it found. The step is a climbing elastic band of 7 images, on which one wall moves by 1.07 Å to its next like place, everywhere at once. PET-MAD relaxed 4 starting paths, and DFT 2 of them, with steps that the potential proposed. All that was done again in r²SCAN and PBEsol, each from its own relaxed crystal. The values in LDA and HSE06 are single points on the main method's structures, stretched to each one's own lattice, which tend to agree better than separate relaxations would. Our DFT code's energies are on a 3×2×1 k-mesh through Γ, where the relaxations had it shifted, at a cutoff of 450 eV (300 in HSE06). Its search for lower electronic states was on for each of those points, which were closed shells, without spin. A real wall moves far more easily, by small nuclei and with the help of heat.", "numerical_checks": "In a few early wurtzites and PbTiO₃, VASP's wall energies and barriers on the same structures lay within 3% of these. In 19 walls a search three times as wide changed no energy by over 0.1%, and lowered no barrier by over 3.4 mJ/m² (7%). In short cells of 17 wurtzites and PbTiO₃ the RPA's wall energies lay 3 to 14% over r²SCAN's, and its barriers within 9%. In AgI, CuI and CuBr its energies were 25 to 290% higher, and its barriers up to 41%. In nine fluorites its energies lay within 3%, but for the Pbca wall's, which were about 10 mJ/m² (35 to 71%) lower, and its barriers were up to 54% higher. In longer cells GaN's values moved by under 1%, and the energy and barrier of PbTiO₃'s 90° wall by 1.5 and 11%.", "series": ["The 180° wall on (31-40), an IDB* with a kink every 3½ cells, whose step moves those kinks, in bulk CdSe that is strained across its polar axis, changing the biaxial strain"], "lab_check": "No measured barrier or binding energy was found, nor any directly measured wall energy, so those are unchecked. The main method met five of six marks on walls' structure and gap, which were set beforehand. At GaN's (10-10) wall one domain's Ga layers lie 7.5 pm along c from the other's N layers, against a measured 8 ± 1 (7% less), and the wall expands by 4.7 pm, against 0 ± 4, which is the miss (1.7% of the planes' spacing; Labat et al., doi:10.1021/acsnano.5b03857). That plane is lower than (11-20), as is seen. The gap there is unchanged within 0.4%, where luminescence suggests a fall of 0.55% (arXiv:1607.04036). That met its mark only barely, so small changes of a gap shouldn't be trusted. In GaN with 31% Sc, the steps between facing columns are 2% larger for the metals, and 15% smaller for N, than those imaged in a film that its authors modelled at that share (arXiv:2312.08645).", "wall_energy_mJ_per_m2": {"r²SCAN+rVV10": 89.1, "r²SCAN": 78.0, "PBEsol": 77.7, "LDA": 93.0, "HSE06": 73.8}, "barrier_to_one_step_mJ_per_m2": {"r²SCAN+rVV10": 33.1, "r²SCAN": 33.6, "PBEsol": 36.1, "LDA": 38.7, "HSE06": 34.8}, "agreement": "The methods agree on the sign of the wall's energy, and span 21% of the largest value. The methods agree on the sign of the barrier, and span 14% of the largest value.", "frame": "The wall lies in the xy plane, with the domain A above it and B below, and a step moves it upwards, so that B grows. From the non-polar parent, A's cations are shifted against its anions towards +x, and B's towards −x, and at a 90° wall both towards +z as well. A row is a line of atoms along x.", "in_r²SCAN+rVV10": {"single_domain": {"lattice_Å": {"a": 4.446, "c": 6.838}, "tensile_stress_GPa": {"a": 2.3, "c": 0.0}, "change_of_polarisation_as_the_wall_passes_by_Berry_phases_µC_per_cm2": 88.8}, "expansion_across_the_wall_pm": 11, "offset_of_A's_cation_lattice_from_B's_along_x_and_y_pm": [104, 0], "rows_across_the_wall": {"columns": "element, height above the wall (Å), shift along x (Å) from the middle of its three anions in the basal plane and the two along c", "rows": ["Cd -8.7 -0.758", "Cd -8.4 -0.756", "Cd -7.7 -0.757", "Cd -7.3 -0.755", "Cd -6.6 -0.761", "Cd -6.2 -0.754", "Cd -5.5 -0.764", "Cd -5.2 -0.758", "Cd -4.4 -0.763", "Cd -4.1 -0.744", "Cd -3.4 -0.749", "Cd -3.0 -0.728", "Cd -2.3 -0.677", "Cd -2.0 -0.730", "Cd -1.2 -0.681", "Cd -0.9 -0.653", "Cd -0.2 -0.662", "Cd 0.2 0.663", "Cd 0.9 0.653", "Cd 1.2 0.681", "Cd 2.0 0.730", "Cd 2.3 0.677", "Cd 3.0 0.728", "Cd 3.4 0.749", "Cd 4.1 0.744", "Cd 4.4 0.763", "Cd 5.2 0.758", "Cd 5.5 0.764", "Cd 6.2 0.754", "Cd 6.6 0.761", "Cd 7.3 0.755", "Cd 7.7 0.757", "Cd 8.4 0.757", "Cd 8.7 0.757"]}, "bonds_and_charges": {"about": "An ion's neighbours are the counter-ions within 1.27 times the mean of its three shortest bonds.", "in_a_domain": {"Cd": {"ions_by_number_of_neighbours": {"4": 2}, "shortest_mean_longest_bond_Å": [2.662, 2.673, 2.676], "least_and_most_Bader_charge": [0.83, 0.83]}, "Se": {"least_and_most_Bader_charge": [-0.83, -0.83]}}, "within_2.9_Å_of_the_wall": {"Cd": {"ions_by_number_of_neighbours": {"4": 10}, "shortest_mean_longest_bond_Å": [2.651, 2.679, 2.72], "least_and_most_Bader_charge": [0.83, 0.84]}, "Se": {"least_and_most_Bader_charge": [-0.84, -0.82]}}, "the_same_at_the_top_of_the_step": {"Cd": {"ions_by_number_of_neighbours": {"4": 11}, "shortest_mean_longest_bond_Å": [2.636, 2.689, 3.32], "least_and_most_Bader_charge": [0.83, 0.85]}, "Se": {"least_and_most_Bader_charge": [-0.89, -0.82]}}}, "step": {"wall's_area_in_the_cell_Å2": 109.6, "images'_energies_meV": [0, 21, 141, 226, 142, 226, 142, 21, 0], "share_of_the_step's_dipole_by_formal_charges": [0.0, 0.03, 0.15, 0.3, 0.5, 0.7, 0.85, 0.97, 1.0], "furthest_move": "Cd, by 1.06 Å", "order": "The cell's 2 moving rows go one after another.", "field_that_would_tilt_every_image_below_the_start_to_first_order_MV_per_cm": 15.0}}, "in_r²SCAN": {"lattice_Å": {"a": 4.47, "c": 6.884}, "tensile_stress_GPa": {"a": 2.3, "c": 0.0}, "change_of_polarisation_as_the_wall_passes_by_Berry_phases_µC_per_cm2": 88.5}, "in_PBEsol": {"lattice_Å": {"a": 4.432, "c": 6.828}, "tensile_stress_GPa": {"a": 2.3, "c": 0.0}, "change_of_polarisation_as_the_wall_passes_by_Berry_phases_µC_per_cm2": 90.6}, "band_edges": {"about": "On the k-mesh, with the potentials lined up in the middles of the domains.", "r²SCAN+rVV10": {"gap_of_a_single_domain_eV": 0.962, "gap_of_the_cell_with_walls_eV": 0.962, "shifts_of_its_valence_and_conduction_edges_eV": [0.02, 0.02]}, "HSE06": {"gap_of_a_single_domain_eV": 1.373, "gap_of_the_cell_with_walls_eV": 1.372, "shifts_of_its_valence_and_conduction_edges_eV": [0.02, 0.02]}}, "structure_in_r²SCAN+rVV10": {"about": "The atoms within 5.5 Å of the plane where the domains were joined, in Å.", "cell": [[6.838, 0.0, 0.0], [0.0, 16.029, 0.0], [0.0, 9.256, 37.587]], "atoms": ["Cd -0.524 7.900 -5.209", "Se 3.652 7.874 -5.216", "Cd 2.891 10.340 -4.517", "Se 0.231 10.360 -4.477", "Cd -0.516 3.576 -4.123", "Se 3.659 3.570 -4.168", "Cd 2.901 6.025 -3.428", "Se 0.239 6.048 -3.433", "Cd -0.507 -0.734 -3.042", "Se 3.665 -0.762 -3.105", "Cd 2.874 1.694 -2.455", "Se 0.191 1.735 -2.328", "Cd -0.507 10.989 -1.973", "Se 3.665 10.950 -2.029", "Cd 2.873 13.404 -1.376", "Se 0.192 13.454 -1.247", "Cd -0.527 6.734 -0.975", "Se 3.622 6.621 -0.932", "Cd 2.886 9.086 -0.291", "Se 0.200 9.154 -0.175", "Cd 0.525 2.364 0.293", "Se 3.211 2.295 0.176", "Cd 3.937 4.716 0.977", "Se -0.211 4.828 0.934", "Cd 0.538 14.075 1.376", "Se 3.219 14.025 1.248", "Cd 3.918 0.460 1.974", "Se -0.254 0.499 2.032", "Cd 0.536 9.756 2.456", "Se 3.219 9.715 2.330", "Cd 3.917 12.184 3.045", "Se -0.254 12.212 3.106", "Cd 0.510 5.425 3.430", "Se 3.172 5.402 3.435", "Cd 3.926 7.874 4.125", "Se -0.249 7.880 4.169", "Cd 0.519 1.109 4.520", "Se 3.180 1.090 4.479", "Cd 3.934 3.550 5.212", "Se -0.242 3.575 5.218"]}, "run_times": ["r²SCAN+rVV10 relaxation of the unit cell in our DFT code, with starts or steps proposed by the learned potential PET-MAD, and its Berry phases, 2 runs (4 atoms): 41 to 64 s each on 8 vCPUs (AMD EPYC).", "r²SCAN+rVV10 relaxations and elastic bands of a clean wall in our DFT code, with starts or steps proposed by the learned potential PET-MAD (140 atoms): 5,624 s on 16 vCPUs (AMD EPYC).", "r²SCAN+rVV10 single points in our DFT code, with a search for lower electronic states (140 atoms): 761 s on 16 vCPUs (AMD EPYC).", "LDA relaxation of the unit cell in our DFT code, with starts or steps proposed by the learned potential PET-MAD, and its Berry phases, 2 runs (4 atoms): 55 to 100 s each on 8 vCPUs (AMD EPYC, Intel Xeon).", "LDA single points in our DFT code, with a search for lower electronic states (140 atoms): 300 s on 16 vCPUs (AMD EPYC).", "HSE06 relaxation of the unit cell in our DFT code, with starts or steps proposed by the learned potential PET-MAD, 2 runs (4 atoms): 63 to 96 s each on 8 vCPUs (Intel Xeon).", "HSE06 single points in our DFT code, with a search for lower electronic states (140 atoms): 107 s on one H100.", "r²SCAN relaxation of the unit cell in our DFT code, with starts or steps proposed by the learned potential PET-MAD, and its Berry phases, 2 runs (4 atoms): 85 to 103 s each on 8 vCPUs (Intel Xeon).", "r²SCAN relaxations and elastic bands of a clean wall in our DFT code, with starts or steps proposed by the learned potential PET-MAD (140 atoms): 14,641 s on 16 vCPUs (Intel Xeon).", "r²SCAN single points in our DFT code, with a search for lower electronic states (140 atoms): 343 s on 16 vCPUs (AMD EPYC).", "PBEsol relaxation of the unit cell in our DFT code, with starts or steps proposed by the learned potential PET-MAD, and its Berry phases, 2 runs (4 atoms): 73 to 79 s each on 8 vCPUs (Intel Xeon).", "PBEsol relaxations and elastic bands of a clean wall in our DFT code, with starts or steps proposed by the learned potential PET-MAD (140 atoms): 3,959 s on 16 vCPUs (AMD EPYC).", "PBEsol single points in our DFT code, with a search for lower electronic states (140 atoms): 442 s on 16 vCPUs (Intel Xeon)."]}